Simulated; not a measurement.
{"formula": "Zr2TiRu5B2", "space_group": "P4/mbm", "property": "Mössbauer parameters", "of": {"nucleus": "99Ru"}, "method": {"name": "r²SCAN", "program": "dft", "known_error": "In our tests its isomer shifts missed 11 measured ones by 0.06 mm/s on average, of a range of 1.9."}, "notes": ["The parameters are for atoms at rest. Velocities are for the γ ray of 89.4 keV. The coupling is eQVzz, for the excited level's tabulated quadrupole moment Q of +231 mb (Stone, IAEA, INDC(NDS)-0833, 2021). A site's number counts its element's sites in the structure's order.", "The isomer shift is against Ru metal, from the density at the nucleus by a straight line that is fitted to the measured shifts of 11 sites. Four of those are complex ions, which we calculated in salts of our own choice. We haven't compared this nucleus's calculated couplings with measured ones."], "values": {"sites": {"Ru1": {"isomer_shift_mm_per_s": -0.11, "quadrupole_coupling_mm_per_s": -0.73, "Vzz_1e21_V_per_m2": -9.48, "asymmetry": 0.11, "Vzz_axis": "at right angles to c"}, "Ru2": {"isomer_shift_mm_per_s": -0.13, "quadrupole_coupling_mm_per_s": -0.12, "Vzz_1e21_V_per_m2": -1.51, "asymmetry": 0.47, "Vzz_axis": "at right angles to c"}}, "mean_isomer_shift_mm_per_s": -0.13}, "structure": {"cell": {"a": 9.363, "c": 3.083}, "sites": [["Zr", "4g", 0.1752, 0.6752, 0], ["Ti", "2a", 0, 0, 0], ["Ru", "2c", 0, 0.5, 0.5], ["Ru", "8j", 0.0714, 0.2157, 0.5], ["B", "4g", 0.3765, 0.8765, 0]], "relaxed_in": "r²SCAN", "starting_structure": "a calculated one from the Alexandria database"}, "ground_state": {"method": "r²SCAN", "program": "dft", "energy_above_hull_meV_per_atom": 0, "magnetic_order": "none"}, "notes_on_the_results": {"notes": ["By Löwdin's projections, Ru1's d orbitals hold 7.29 electrons, and dxy + dx²−y² − (dxz + dyz)/2 − dz² is +0.13, with z along the axis of Vzz; Ru2's d orbitals hold 7.34 electrons, and dxy + dx²−y² − (dxz + dyz)/2 − dz² is +0.08, with z along the axis of Vzz. These counts move charge from anions to cations, so they compare only between sites with like neighbours, and to about 0.03 electron. A positive imbalance makes Vzz more positive, but uneven p orbitals, which aren't counted, often outweigh it."]}, "run_times": {"this_property": ["r²SCAN single point with electric field gradients, 2 runs (20 atoms): 14 s (324 k-points) and 20 s (700 k-points) on 16 vCPUs (AMD EPYC).", "r²SCAN single point (20 atoms, 324 k-points): 21 s on 16 vCPUs (Intel Xeon).", "Together these used 15 vCPU-minutes."]}}